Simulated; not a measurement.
{"formula": "Ca5Ga6O14", "space_group": "Cmc2_1", "property": "second-order optical susceptibility", "method": {"name": "r²SCAN perturbation theory to third order, for the electrons at low frequency with the ions held", "program": "The DFT code, with our own scripts for the figures over directions", "known_error": "In our tests on 17 crystals with gaps over 1.5 eV in r²SCAN, a main entry was typically 15% from the one measured with infrared light and at worst 3 times it, in NaNO₂, and small entries were far rougher."}, "notes": ["The response has local fields but no excitons, and keeps r²SCAN's own gap, which is about 3.8 eV on its k-mesh, though a mesh can miss the band edges.", "d is half of χ⁽²⁾, in Voigt's notation with x, y and z along a, b and c. Symmetry, and Kleinman's at low frequency, gives the entries that aren't listed, and all change sign in the inverted crystal.", "A powder's d is Kurtz and Perry's root mean square over orientations, which ignores phase matching. The largest d is a size, without its sign.", "Miller's ratio is the powder's d over the cube of the mean linear susceptibility.", "A direction in square brackets is a lattice vector's.", "The remaining notes are on the crystal's structure and ground state.", "The gap in r²SCAN is typically 20 to 30% too narrow, by our tests."], "values": {"powder_d_pm_per_V": 0.05, "largest_d_with_pump_and_harmonic_polarised_alike_pm_per_V": 0.07, "light_polarised_for_that_d": "along [101]", "d_pm_per_V": {"d32": 0.07, "d31": -0.05, "d33": -0.05}, "refractive_indices_for_light_polarised": {"along a": 1.8, "along b": 1.795, "along c": 1.796}, "miller_ratio_pm_per_V": 0.005}, "structure": {"cell": {"a": 11.49, "b": 11.269, "c": 10.473}, "sites": [["Ca", "4a", 0, 0.0268, 0], ["Ca", "8b", 0.1427, 0.316, 0.0452], ["Ca", "8b", 0.1586, 0.3999, 0.4974], ["Ga", "4a", 0, 0.1997, 0.3049], ["Ga", "4a", 0, 0.4997, 0.2799], ["Ga", "8b", 0.1437, 0.1453, 0.7371], ["Ga", "8b", 0.244, 0.097, 0.2687], ["O", "4a", 0, 0.1129, 0.6723], ["O", "4a", 0, 0.2005, 0.1314], ["O", "4a", 0, 0.3534, 0.3672], ["O", "4a", 0, 0.4884, 0.1082], ["O", "8b", 0.1253, 0.1245, 0.3794], ["O", "8b", 0.1263, 0.4342, 0.8665], ["O", "8b", 0.1608, 0.1494, 0.9096], ["O", "8b", 0.2138, 0.2781, 0.6626], ["O", "8b", 0.2346, 0.028, 0.654]], "relaxed_in": "r²SCAN", "starting_structure": "a calculated one from the Materials Project"}, "ground_state": {"method": "r²SCAN", "program": "dft", "energy_above_hull_meV_per_atom": 2, "magnetic_order": "none"}, "run_times": {"this_property": ["r²SCAN DFPT Raman tensors and χ⁽²⁾ with their ground state (50 atoms, 2×2×2 k-mesh, 3×3×3 k-mesh for the density and further k-points of its own for the field's response): 8.7 min on 16 vCPUs (AMD EPYC)."]}}